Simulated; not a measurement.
{"formula": "BaTeO3", "space_group": "P2_1/m", "property": "dielectric response", "method": {"name": "r²SCAN perturbation theory, at 0 K", "program": "dft", "known_error": "In our tests against measurements, in r²SCAN, electronic permittivities of main-group and closed-shell compounds were typically 4% too high (65 crystals), and static ones under 20 were 4% off (85, mostly measured at room temperature)."}, "notes": ["The indices and the reflectance, at normal incidence, hold well below the gap and above the vibrations, and the polarisability is by Clausius and Mossotti's relation. A single permittivity is a mean over directions, and the single index and the reflectance follow from the mean electronic permittivity. The principal indices are listed lowest first, and the birefringence is their spread.", "Tensors have x along a and y in the plane of a and b, and a Born tensor is that of the atom at its site's listed position, with a row for each direction of the field. An element's sites are numbered in the structure's order.", "The listed frequencies are harmonic, at Γ and transverse, with each degenerate set given once. Stability away from Γ wasn't calculated.", "The values leave out spin–orbit coupling.", "The remaining notes are on the crystal's structure and ground state.", "The gap in r²SCAN is typically 20 to 30% too narrow, by our tests."], "structure": {"cell": {"a": 4.638, "b": 5.937, "c": 7.102, "beta": 106.33}, "sites": [["Ba", "2e", 0.1608, 0.25, 0.3107], ["Te", "2e", 0.4292, 0.25, 0.8505], ["O", "2e", 0.8453, 0.25, 0.8872], ["O", "4f", 0.3223, 0.0123, 0.672]], "relaxed_in": "r²SCAN", "starting_structure": "a measured one from the Crystallography Open Database"}, "values": {"static_permittivity": 13.1, "electronic_permittivity": 3.64, "ionic_permittivity": 9.45, "refractive_index": 1.91, "principal_refractive_indices": [1.827, 1.915, 1.981], "birefringence": 0.154, "reflectance_below_the_gap": 0.098, "electronic_polarisability_Å3_per_formula_unit": 10.5, "static_permittivity_tensor": [[9.23, 0, 0.72], [0, 19.6, 0], [0.72, 0, 10.4]], "electronic_permittivity_tensor": [[3.88, 0, 0.16], [0, 3.67, 0], [0.16, 0, 3.38]], "born_charges_e": [{"site": "Ba", "mean": 2.76, "tensor": [[2.78, 0, 0.1], [0, 2.68, 0], [0.05, 0, 2.81]]}, {"site": "Te", "mean": 2.87, "tensor": [[3.47, 0, 0.57], [0, 2.92, 0], [0.51, 0, 2.2]]}, {"site": "O1", "mean": -1.94, "tensor": [[-3.32, 0, -0.05], [0, -1.23, 0], [-0.53, 0, -1.27]]}, {"site": "O2", "mean": -1.84, "tensor": [[-1.47, -0.29, -0.31], [-0.04, -2.19, -0.69], [-0.01, -0.22, -1.87]]}], "infrared_active_frequencies_cm-1": [56, 103, 114, 141, 165, 196, 299, 329, 350, 651, 672, 735], "permittivity_that_each_adds": [4.12, 1.37, 1.28, 0.01, 0.88, 0.3, 0.08, 0.37, 0.37, 0.36, 0.24, 0.06], "other_optical_frequencies_cm-1": [60, 66, 82, 89, 97, 115, 161, 182, 186, 312, 321, 366, 661, 693, 748], "highest_polar_longitudinal_frequency_cm-1": 763}, "measured": ["Measured: highest zone-centre phonon 750 cm⁻¹ (infrared absorption).", "Measured on BaTeO3 (phase not stated): static permittivity 10 (ceramic, microwave frequency)."], "ground_state": {"method": "r²SCAN", "program": "dft", "energy_above_hull_meV_per_atom": 0, "magnetic_order": "none"}, "notes_on_the_results": {"notes": ["Of the 9.45 that the ions add to the mean permittivity, 4.12 comes from the vibration at 56 cm⁻¹ (kinetic energy 49% O, 35% Ba and 16% Te), 1.37 from that at 103 cm⁻¹ (51% Ba, 31% Te and 18% O) and 1.28 from that at 114 cm⁻¹ (56% Ba, 34% Te and 11% O). The polar vibrations' mean frequency, weighted by what each adds and taken over inverse squares, is 77 cm⁻¹.", "The lowest optical vibration's kinetic energy is 49% O, 35% Ba and 16% Te, and the highest one's 91% O.", "The structure's symmetry forbids piezoelectricity."]}, "run_times": {"this_property": ["r²SCAN DFPT Γ-point phonons, permittivity and Born charges with their ground state (10 atoms, 48 k-points, further k-points of its own for the field's response): 4.5 min on 4 vCPUs (AMD EPYC 7R43).", "r²SCAN DFPT Γ-point phonons with their ground state (10 atoms, 200 k-points): 18 s on 16 vCPUs (AMD EPYC 9R45).", "Together these used 23 vCPU-minutes."]}}